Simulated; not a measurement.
{"formula": "YGeBi", "space_group": "Cmcm", "property": "Bader charges", "method": {"name": "r²SCAN+rVV10, with Bader's analysis of the density", "program": "our DFT code", "known_error": "In our tests on over 100 crystals, our DFT code's and VASP's mean charges of an element differed by 0.01 e in the median, and by about 0.3 e at most, in perchlorates, where our DFT code's match a calculation with all the electrons."}, "notes": ["A Bader charge is not an oxidation state: in a salt it's usually smaller, and in an alloy it also counts how the atoms share the space.", "Our own script averages the atoms' charges, and gives any maximum of the density on a bond between two like atoms of a non-metal or metalloid to those atoms.", "Electrons between the atoms, as in an electride, count as an atom's unless the density has a maximum there.", "The values leave out spin–orbit coupling."], "structure": {"cell": {"a": 4.438, "b": 16.52, "c": 4.141}, "sites": [["Y", "4c", 0, 0.0947, 0.25], ["Ge", "4c", 0, 0.4507, 0.25], ["Bi", "4c", 0, 0.7465, 0.25]], "relaxed_in": "r²SCAN+rVV10", "starting_structure": "a calculated one from the Alexandria database"}, "values": {"mean_charges_e": {"Y": 1.63, "Ge": -1.1, "Bi": -0.53}, "mean_basin_volumes_Å3": {"Y": 17.1, "Ge": 28.0, "Bi": 30.8}}, "ground_state": {"method": "r²SCAN+rVV10", "program": "our DFT code", "energy_above_hull_meV_per_atom": 82, "magnetic_order": "none"}, "run_times": {"this_property": ["Our DFT code, r²SCAN+rVV10 single point with Bader charges (6 atoms, 576 k-points): 22 s on 4 vCPUs (AMD EPYC)."]}}